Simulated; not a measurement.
{"formula": "Ag3MnF7", "space_group": "Cm", "property": "magnetic ground state among collinear orders", "method": {"name": "r²SCAN+U (U = 1.7 eV on Mn)", "program": "dft", "known_error": "On oxides and halides with a U in our tests, it told rightly whether a magnet has a net moment or is an antiferromagnet in 158 of 184, missed measured ordered moments by 0.3 μB on average, and gave an order to 10 of 11 that really have none. Its competing phases and elements may have used one too. Put on one zero, their energies agreed within 0.13 meV per atom in nine of ten, but about one magnetic run in fifty ended in another state."}, "notes": ["The moments are spins alone, and a site's is that within a sphere whose radius is about 0.4 of its atom's shortest bond.", "A label such as Ag2 counts that element's sites, in the structure's order.", "In our tests on five chlorides and bromides, the gap in r²SCAN with a U was up to 1.5 eV too narrow. We have tested no fluoride, whose gap may be several eV too narrow."], "caution": "Some of these results are doubtful; see the notes after them.", "values": {"magnetic_order": "antiferromagnetic", "kind_of_order_is_decided_in_this_method": true, "net_moment_μB_per_formula_unit": 0.0, "site_moments_μB": {"Ag2": [0.28, -0.28], "Mn": [3.3, -3.3], "F1": [0.04, -0.04], "F2": [0.03, -0.03], "F3": [0.16, -0.16]}, "list_of_orders": [{"order": "the ground state's order (spins opposed in all of the Mn–Mn pairs at 5.51 Å and none at 6.08 Å)", "energy_meV_per_magnetic_atom": -9.3}, {"order": "spins opposed in all of the Mn–Mn pairs at 5.51 Å and all at 6.08 Å", "energy_meV_per_magnetic_atom": -4.7}, {"order": "spins opposed in half of the Mn–Mn pairs at 5.51 Å and all at 6.08 Å", "energy_meV_per_magnetic_atom": -3.3}, {"order": "parallel spins", "energy_meV_per_magnetic_atom": 0}]}, "structure": {"cell": {"a": 8.145, "b": 7.432, "c": 6.076, "beta": 124.07}, "sites": [["Ag", "2a", 0, 0, 0], ["Ag", "4b", 0.0146, 0.2606, 0.5366], ["Mn", "2a", 0.5088, 0, 0.0379], ["F", "2a", 0.3348, 0, 0.1922], ["F", "2a", 0.6451, 0, 0.8061], ["F", "2a", 0.9819, 0, 0.3815], ["F", "4b", 0.1594, 0.3186, 0.2767], ["F", "4b", 0.3575, 0.1841, 0.7971]], "relaxed_in": "r²SCAN+U (U = 1.7 eV on Mn)", "starting_structure": "a calculated one from the Alexandria database"}, "ground_state": {"method": "r²SCAN+U", "program": "dft", "energy_above_hull_meV_per_atom": 55}, "notes_on_the_results": {"notes": ["By their coarse meshes of k-points, the list's energies can be several meV off.", "Another structure of this formula, one from Alexandria in space group Cm too but with its atoms arranged differently, lies 32 meV per atom below the crystal.", "Spins are opposed in all of the Mn–Mn pairs at 5.51 Å and in none at 6.08 Å. The spins form alternating (010) layers, 3.7 Å apart.", "This is the lowest state found from six collinear starts. The list's distances and energies, per Mn, are from rougher runs with fewer k-points, on the structure relaxed from parallel spins. With the two compared states relaxed and with the full k-points, this state lies 10.8 meV per Mn below parallel spins. The list leaves out further states, from +2.1 up.", "The electrons with a U may settle in several states, and this is the lowest that a search found in this cell."]}}